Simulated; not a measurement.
{"formula": "CsSbS2", "space_group": "P2_1/c", "property": "the band gap in LAK, TASK, mTASK or HLE17, semilocal stand-ins for a hybrid", "method": {"name": "a meta-GGA made for gaps, starting from the crystal as relaxed in r²SCAN+rVV10", "program": "VASP 6.6.1", "settings": {"functional": "LAK"}, "run_in": "LAK", "in_general": "Each meta-GGA is self-consistent on the ground state's structure and magnetic order, without spin–orbit coupling. Against measured gaps, our mean signed errors for s–p semiconductors and for insulators over 4.5 eV were: TASK +0.1 and −0.5 eV, mTASK +0.4 and +0.5, LAK −0.2 and −2.4, HLE17 −0.3 and −1.7, and r²SCAN −0.6 and −2.5. All were low for oxides with empty d shells, and TASK averaged −0.7 in oxides and fluorides. VASP gives the levels, and our own scripts find the band edges. Any check in GPAW calls Libxc through a wrapper of our own for LAK and HLE17, and makes some of its PAW files afresh."}, "values": {"band_gap_in_LAK_in_eV": 2.4, "excess_of_the_least_direct_gap_over_the_band_gap_in_LAK_in_eV": 0.14}, "structure": {"cell": {"a": 7.539, "b": 9.802, "c": 7.121, "beta": 102.32}, "sites": [["Cs", "4e", 0.1564, 0.0688, 0.2896], ["Sb", "4e", 0.4059, 0.6675, 0.3617], ["S", "4e", 0.1849, 0.7452, 0.547], ["S", "4e", 0.3174, 0.0655, 0.8019]], "relaxed_in": "r²SCAN+rVV10", "starting_structure": "a measured one from the Crystallography Open Database"}, "notes_on_the_results": {"notes": ["Band gap in LAK, by VASP, on the structure that r²SCAN+rVV10 gave: 2.40 eV, indirect, from a point near k = (0.04, 0, 0.33) to a point near k = (0.28, 0.06, 0). The least direct gap is 2.54 eV, at a point near k = (0.33, 0.3, 0.03). Here k is in the reciprocal axes of the conventional cell.", "Band gap in r²SCAN+rVV10 itself, by our DFT code in the ground state: 2.15 eV, indirect, from a point near k = (0.05, 0, 0.34) to a point near k = (0.33, 0, 0)."]}, "run_times": {"this_calculation": ["VASP, LAK ground state and band-edge search (16 atoms, 20 k-points): 13 min on 16 vCPUs (AMD EPYC)."]}}